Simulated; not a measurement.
{"formula": "Rb3Sr2UO6", "space_group": "C2/m", "property": "lattice thermal conductivity", "of": {"temperature_K": 300}, "method": {"name": "the phonons' Boltzmann equation with three-phonon, four-phonon and isotope scattering but none by spins, and wave-like tunnelling between branches, on forces from r²SCAN+U", "program": "The DFT code, phono3py 4.13 and FourPhonon 1.3, with our own scripts for the force constants", "known_error": "In our test of r²SCAN near 300 K on 44 crystals that are bonded in three dimensions, it lay typically 13% above single crystals' measured values and 50% above polycrystals', and one in ten was off by a factor of 2. None of those was a metal or a magnet, or held hydrogen."}, "notes": ["The crystal is taken as perfectly ordered, and any mixing of its elements on one kind of site, as in a solid solution, would usually lower the conductivity, and greatly if their masses differ widely.", "The conductivity is a mean over directions, for the perfect lattice as it is at 0 K, whether or not that survives to this temperature.", "The force constants were fitted to the forces in 118 randomly displaced supercells, with Born charges found by perturbation theory with PBEsol+U, on the crystal as relaxed in that, with a U of 4 eV on uranium.", "The forces are those of the ferromagnetic state that was calculated, at 0 K. Heat that the spins carry is left out, and so is their scattering of phonons. That scattering would lower the lattice's part, above all where the spins are disordered. In our test at 300 K, MnF₂, MnO and MnTe, and NiO and Fe₂O₃ with a U, came out at 0.7 to 1.4 times their measured conductivities, but Cr₂O₃ at 3.4 times.", "The strongest bonds set the cubic forces' share, which says little of a loosely held atom.", "The carriers' medians are weighted by the heat that each mode carries, and that of the free path needn't be the product of the other two. These medians follow whichever modes still carry the heat, so more scattering can raise them.", "Branches are counted from the lowest at each wavevector.", "The phonons' mesh has 810 wavevectors, and a listed mode's share of the heat is that of all its equivalent wavevectors together. The modes nearest Γ also stand for the longer waves that the mesh misses, so their shares, and those of the lowest frequencies, depend on the mesh.", "Tunnelling between branches is in the conductivity, and is left out of the shares of the heat and of the medians.", "An element's sites are numbered in the order in which the structure lists them.", "The heat capacity and the diffusivity too are the vibrations' alone.", "Wavevectors q are in the reciprocal axes of the conventional cell.", "The vibrations are calculated without spin–orbit coupling, which can shift them with such heavy atoms.", "The remaining notes are on the crystal's structure and ground state.", "The ground state's moments on uranium are the spins alone, without the orbital moments that spin–orbit coupling brings. The real moments on uranium, and their order, may be quite different, or they may vanish.", "In our tests on UO₂, CeO₂ and CeF₃, the gap in r²SCAN+U was about 1 to 3 eV too narrow (against the measured gaps in Chen and Kaltsoyannis, J. Phys. Chem. C 126, 11426, 2022; Lukens et al., Chemical Science, 2023; and Itoh et al., Journal of Luminescence, 2009).", "With spin–orbit coupling a gap in r²SCAN+U is usually too narrow, so it needn't be nearer the real one than the gap without.", "r²SCAN+U can choose the wrong magnetic order, or give one to a crystal that really has none."], "caution": "The crystal's structure or ground state is in some doubt; see the notes after the results.", "values": {"conductivity_W_per_m_K": 3.0, "conductivity_by_axis_W_per_m_K": {"a": 3.4, "b": 3.0, "c": 2.6}, "principal_conductivities_W_per_m_K": [2.5, 3.0, 3.4], "isotopically_pure_conductivity_W_per_m_K": 3.0, "conductivity_in_100_nm_grains_W_per_m_K": 2.3, "conductivity_by_axis_within_one_100_nm_grain_W_per_m_K": {"a": 2.6, "b": 2.4, "c": 1.9}, "frequency_below_which_heat_is_carried_in_100_nm_grains_cm-1": {"50%": 71, "90%": 383}, "percent_of_heat_by_the_lowest_three_branches_in_100_nm_grains": 46, "lattice_thermal_diffusivity_mm2_per_s": 1.5, "isochoric_heat_capacity_MJ_per_m3_K": 1.96, "heat_carriers": {"median_free_path_nm": 17, "median_speed_km_per_s": 2.2, "median_lifetime_ps": 8.4, "percent_of_heat_capacity_that_carries_half_the_heat": 1.5}, "frequency_below_which_heat_is_carried_cm-1": {"50%": 52, "90%": 348}, "percent_of_heat_by_frequency_cm-1": {"0 to 50": 49, "50 to 100": 26, "100 to 150": 9, "150 to 200": 3, "200 to 250": 0, "250 to 300": 1, "300 to 350": 2, "350 to 400": 4, "400 to 450": 3, "over 450": 2}, "percent_of_heat_by_branch": {"1": 15, "2": 25, "3": 19, "4": 4, "5": 4, "6": 3, "7 to 36": 31}, "modes_that_carry_the_most_heat": [{"branch": 3, "at": "q = (1/9, 0, 0)", "equivalent_wavevectors": 2, "frequency_cm-1": 29, "speed_km_per_s": 4.5, "lifetime_ps": 47, "percent_of_heat": 2.9}, {"branch": 3, "at": "q = (0, 1/5, 0)", "equivalent_wavevectors": 2, "frequency_cm-1": 29, "speed_km_per_s": 4.6, "lifetime_ps": 40, "percent_of_heat": 2.7}, {"branch": 2, "at": "q = (0, 1/5, 1/9)", "equivalent_wavevectors": 4, "frequency_cm-1": 23, "speed_km_per_s": 2.8, "lifetime_ps": 57, "percent_of_heat": 2.3}, {"branch": 1, "at": "q = (1/9, 0, −1/9)", "equivalent_wavevectors": 2, "frequency_cm-1": 18, "speed_km_per_s": 2.6, "lifetime_ps": 96, "percent_of_heat": 2.0}, {"branch": 3, "at": "q = (0, 0, 1/9)", "equivalent_wavevectors": 2, "frequency_cm-1": 25, "speed_km_per_s": 4.4, "lifetime_ps": 37, "percent_of_heat": 2.0}, {"branch": 2, "at": "q = (1/9, 1/5, 0)", "equivalent_wavevectors": 4, "frequency_cm-1": 23, "speed_km_per_s": 2.6, "lifetime_ps": 54, "percent_of_heat": 1.9}, {"branch": 2, "at": "q = (0, 1/5, 0)", "equivalent_wavevectors": 2, "frequency_cm-1": 17, "speed_km_per_s": 2.7, "lifetime_ps": 76, "percent_of_heat": 1.7}, {"branch": 2, "at": "q = (1/9, 0, −1/9)", "equivalent_wavevectors": 2, "frequency_cm-1": 19, "speed_km_per_s": 2.9, "lifetime_ps": 70, "percent_of_heat": 1.7}], "heat_capacity_weighted_anharmonic_linewidth_percent_of_frequency": 2.3, "cubic_forces_at_classical_thermal_displacements_percent_of_harmonic": 18, "four_phonon_percent_of_heat_carrying_phonons_scattering": 13, "tunnelling_percent_of_conductivity": 8}, "structure": {"cell": {"a": 6.329, "b": 10.949, "c": 6.827, "beta": 107.98}, "sites": [["Rb", "2a", 0, 0, 0], ["Rb", "4g", 0, 0.3303, 0], ["Sr", "4h", 0, 0.1665, 0.5], ["U", "2d", 0, 0.5, 0.5], ["O", "4i", 0.2712, 0, 0.6842], ["O", "8j", 0.2065, 0.3546, 0.6827]], "relaxed_in": "r²SCAN+U (U = 1 eV on uranium)", "starting_structure": "a calculated one from the Alexandria database"}, "ground_state": {"method": "r²SCAN+U", "program": "dft", "energy_above_hull_meV_per_atom": 0, "magnetic_order": "ferromagnetic", "kind_of_order_is_decided_in_this_method": false}, "notes_on_the_results": {"notes": ["The direction of the lowest principal value lies 3° from the normal to a and b.", "The conductivity would be 17% higher without four-phonon scattering, and unchanged in the relaxation-time approximation.", "Our own correction for the longest sound waves, which phono3py's mesh samples poorly, gives 11% of the conductivity.", "The grains' walls are taken to scatter every phonon. The conductivity in grains includes 0.24 W/(m K) of tunnelling, which was calculated again with the walls' scattering added to the modes' widths. The values by axis within one grain include tunnelling.", "Tunnelling isn't calculated again for the mean values without four-phonon scattering and with one isotope of each element, but is held at 0.24 W/(m K).", "By the fitted force constants, the lowest optical mode at Γ is 53 cm⁻¹, with 76% of its kinetic energy on Rb (59% on Rb1 and 17% on Rb2) and 13% on U; and the lowest mode of the waves that double the cell, at q = (0, 0, 1/2), is 41 cm⁻¹, moving the atoms mostly along b, with 46% of its kinetic energy on U, 34% on Sr and 15% on O (10% on O2). A mode can be low because its atoms are heavy, so these shares needn't show which atom is held most loosely.", "A separate calculation of its harmonic spectrum, by frozen waves, found no imaginary mode at its own wavevectors.", "The remaining notes are on the crystal's structure and ground state.", "The magnetic order is undecided, since the lowest states are too close to rank with confidence.", "The gap depends on the order: in r²SCAN+U and on the same k-points, another state, with opposed spins and no net moment, has a gap that is 0.07 eV wider."]}, "run_times": {"this_property": ["Drawing of randomly displaced supercells: 1 s on 4 vCPUs (AMD EPYC).", "r²SCAN+U single point, 100 runs (spin-polarised): from 20 s (36 atoms, 9 k-points) to 3.7 min (60 atoms, 2×2×2 k-mesh) on 16 vCPUs, summing to 2.2 h.", "r²SCAN+U single point, 22 runs (36 atoms, 4 k-points, spin-polarised): 1.9 to 3.5 min each on 4 vCPUs (Intel Xeon), summing to 56 min.", "PBEsol+U single point, 5 runs (12 atoms, spin-polarised): from 13 s (3×3×3 k-mesh, light settings) to 83 s (180 k-points) on 4 vCPUs (Intel Xeon), summing to 2.8 min.", "PBEsol+U search for the lowest filling of the orbitals, 2 runs (12 atoms, 18 k-points, spin-polarised, light settings): 11 to 91 s each on 4 vCPUs (Intel Xeon).", "PBEsol+U relaxation (12 atoms, 45 k-points, spin-polarised, 6 steps): 36 s on 16 vCPUs (Intel Xeon).", "PBEsol+U single point with band energies, 2 runs (12 atoms, 180 k-points, spin-polarised): 9 s (bands at 97 k-points) and 19 s (bands at 28 k-points) on 16 vCPUs.", "PBEsol+U DFPT permittivity and Born charges with their ground state (12 atoms, 45 k-points, 144-point k-mesh for the field's response in a reduced basis, 320-point k-mesh for the sum of the electric susceptibility, spin-polarised): 3.6 min on 16 vCPUs (Intel Xeon).", "phono3py and FourPhonon, phonon Boltzmann transport with three-phonon scattering and randomly sampled four-phonon processes, after a fit of force constants to given forces (12 atoms, 810 three-phonon q-points): 6.2 min on 16 vCPUs (AMD EPYC).", "Together these used 43 vCPU-hours."]}}